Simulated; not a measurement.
{"step": "Al(acac)(CH3)2* → Al(CH3)2* + acac*", "abbreviations": {"acac": "acetylacetonate, C5H7O2"}, "face": "θ-CuAl₂(101)", "about": "Part of a network of reactions for the thermal atomic layer deposition of CuAl2 on itself. The slab was cut from the crystal at rev-vdW-DF2's lattice (a = 6.044, c = 4.870 Å), and is 6.3 Å thick, with its lowest 42% of atoms held and Al and Cu outermost. In rev-vdW-DF2 its surface energy is 20% above that of the lowest face that was tried, (001), at chemical potentials midway between those of the film's equilibria with its two neighbouring solids. In rev-vdW-DF2's tests of this slab with Cl, CO and an adatom, a finer k-mesh than the energies' moved an energy of adsorption by up to 0.03 eV (2.5%), a wider cell (where the site was the same) by 0.01 eV (1.1%), and more held layers by 0.11 eV (10.4%), where the percentages are of those energies' mean size. By rev-vdW-DF2's static energies this ending would take up more Al even at the film's Al-poor limit, so a lone fragment here binds to a face that would probably be partly covered. The film is taken to be this form of the crystal, though it may grow in another, or be amorphous.", "method": "Plane-wave PAW DFT in our DFT code. rev-vdW-DF2 made the structures and vibrations, from starts that learned potentials proposed, and r²SCAN+rVV10, optB88-vdW and RPBE are single points on those structures. optB88-vdW is close kin to rev-vdW-DF2, so their agreement shows little, and RPBE has no dispersion, so it binds large fragments too weakly. A star marks what is adsorbed. Each fragment is alone in its cell on a clean face, where a film that grows is crowded and rough. Energies are electronic, with no zero-point energy unless they say so. The slab is Al64Cu32, with its lowest 40 atoms held, in a cell of 1.88 nm² by 25 Å, with a dipole correction. Its k-mesh is 2×2 shifted for structures and 2×2 shifted for energies, which are extrapolated from a Gaussian smearing of 0.2 eV. Each energy had a search for lower electronic states. rev-vdW-DF2's also tested for a magnet, and the other methods have spin only where it found one. Wavenumbers are with the slab held still, so by the reduced mass the stretch of a bond to one of its atoms is too low, by up to about half where that atom is much the lighter. Reactants and products are each at their lowest found, and apart, from runs that aren't among those timed here. Free molecules and solids were relaxed in rev-vdW-DF2 too, in cells and meshes of their own, and each method has one cutoff for them and the slab. Atoms count as bonded within 1.22 times the sum of their covalent radii plus 0.1 Å, and hollows of different stacking aren't told apart.", "search": "The learned potential PET-MAD began 32 scans, and refined the lowest. Another learned potential climbed from 32 copies of the lowest tops. A second search began from a low pose of Al(acac)(CH3)2* that DFT had relaxed, and DFT also tried pulling that apart. DFT tried 4 of the lowest paths, and a lower one may exist. Moves between sites and conformers are taken to be faster than the step. One calculator jumped between all these structures, which is the likely cause of any warning on its trajectory's energy.", "known_errors": ["Against 15 barriers of small molecules on Ru, Rh, Ir and NiAl, derived from measurements (three are those of functionals that match molecular beams, one of them RPBE), the mean absolute error was 0.41 eV (46% of the mean size) in rev-vdW-DF2, 0.50 (55%) in r²SCAN+rVV10, 0.35 (39%) in optB88-vdW and 0.16 (18%) in RPBE. On average rev-vdW-DF2 put the 7 from the gas 0.56 eV (77%) too low, the 5 splittings on the surface 0.29 eV (31%) too low and the 3 recombinations 0.28 eV (22%) too high. In rev-vdW-DF2, 29 differences between them of over 0.2 eV (0.87 on average) were 58% off, and 86% had the right sign. So rev-vdW-DF2 missed our pass mark (0.2 eV and 25%, with differences under 50% off and 85% right in sign). RPBE met it. Trends between faces are barely tested. No measured case had a halogen, a precursor or a large ligand, or was on Mo or a silicide.", "In all 26 whole reactions that were checked against tabulated enthalpies (of metal halides, carbonyls and RuO₄), all four methods put the way from the gaseous precursor to the film too far uphill, by a mean 1.6 to 1.9 eV a molecule (47% to 57% of the mean size). Their spread doesn't show this error, and how it's shared among the steps is unknown.", "A random 162 steps were searched again on PET-MAD alone, about three times as hard and from another seed. In rev-vdW-DF2 its top was over 0.1 eV lower (about 14% of a typical barrier) in 24, and that much higher in 11. Only 10 of the lower ones were converged saddles that lead to the products, and those were at most 0.5 eV lower.", "As a test of the program alone, VASP made r²SCAN+rVV10 single points on the same structures for 1099 steps of smaller fragments without spin. Its barriers differed from our DFT code's by a mean 0.004 eV (0.6% of their mean size), and by at most 0.03."], "outcome": "The top is a saddle that was converged on DFT's forces, with a negative curvature along its mode. DFT relaxations from its two sides gave the structures before and after it. Those could stop at 0.05 eV/Å, so either may be a shelf and no true minimum. It's the highest point of a path of several stages, not all of which DFT followed. The reactants are still whole on both sides of this saddle, so it only changes how they're bound. A further search went on from there towards the products, and its top lies 0.42 eV lower in rev-vdW-DF2.", "top_above_the_reactants_eV": {"rev-vdW-DF2": 0.75, "r²SCAN+rVV10": 0.79, "optB88-vdW": 0.73, "RPBE": 0.5, "range": "0.29 eV, 42% of their mean size (0.06 eV without RPBE)"}, "top_above_the_free_molecule_eV": {"rev-vdW-DF2": -0.42, "r²SCAN+rVV10": -0.53, "optB88-vdW": -0.58, "RPBE": 1.16, "range": "1.74 eV, 259% of their mean size (0.16 eV without RPBE)", "signs": "differ, but only by RPBE's"}, "reaction_energy_eV": {"rev-vdW-DF2": 0.41, "r²SCAN+rVV10": 0.38, "optB88-vdW": 0.45, "RPBE": -0.22, "range": "0.67 eV, 184% of their mean size (0.07 eV without RPBE)", "signs": "differ, but only by RPBE's"}, "rates": {"about": "By transition-state theory, at kT/h over the highest in free energy of the top and the two sides, with no tunnelling, diffusion or count of equivalent paths. Where two fragments meet, a constant is per site, and is to be multiplied by both coverages. The adsorbate's atoms vibrate harmonically on a rigid slab, with imaginary modes and those under 50 cm⁻¹ raised to that, which understates the entropy of what is loosely bound.", "°C": [200, 300, 400], "forward": {"rev-vdW-DF2_zero_point_change_to_the_top_eV": -0.03, "rev-vdW-DF2_prefactor_over_the_top_at_300_°C_per_s": "7.0e+13", "log10_rate_constant_per_s": {"rev-vdW-DF2": [6.2, 7.6, 8.6], "r²SCAN+rVV10": [5.7, 7.2, 8.2], "optB88-vdW": [6.4, 7.7, 8.7], "RPBE": [8.8, 9.8, 10.4], "range": [3.1, 2.6, 2.2], "range_without_RPBE": [0.7, 0.5, 0.5]}}, "backward": {"rev-vdW-DF2_zero_point_change_to_the_top_eV": -0.01, "rev-vdW-DF2_prefactor_over_the_top_at_300_°C_per_s": "3.6e+10", "log10_rate_constant_per_s": {"rev-vdW-DF2": [7.1, 7.7, 8.1], "r²SCAN+rVV10": [6.3, 7.0, 7.5], "optB88-vdW": [7.7, 8.2, 8.5], "RPBE": [3.0, 4.3, 5.2], "range": [4.7, 3.9, 3.3], "range_without_RPBE": [1.4, 1.2, 1.0]}}, "from_the_gas": {"about": "Of an ideal gas that is trapped at every collision, and then either leaves or takes this step, on 15 sites a nm².", "collisions_per_site_and_s_at_10_Pa": [6500.0, 5900.0, 5400.0], "log10_chance_per_collision": {"rev-vdW-DF2": [-1.9, -2.5, -3.0], "r²SCAN+rVV10": [-0.7, -1.6, -2.2], "optB88-vdW": [-0.4, -1.1, -1.8], "RPBE": [-18.6, -16.4, -14.8], "range": [18.2, 15.3, 13.0], "range_without_RPBE": [1.5, 1.4, 1.2]}}}, "in_rev-vdW-DF2": {"apart": {"Al(acac)(CH3)2*": "C to 1 Cu; O to 1 Al (×2)", "Al(CH3)2*": "Al to 1 Al and 1 Cu", "acac*": "O to 1 Al (×2)"}, "along_the_path": {"before": {"eV_against_the_top_on_the_structures_mesh": -0.23, "parting_Al1–O15_Å": 1.85, "bonded": "C to 1 Cu; O to 1 Al (×2)"}, "top": {"eV_against_the_top_on_the_structures_mesh": 0.0, "parting_Al1–O15_Å": 1.81, "bonded": "C to 1 Cu; O to 1 Al (×2)"}, "after": {"eV_against_the_top_on_the_structures_mesh": -0.24, "parting_Al1–O15_Å": 1.88, "bonded": "Al to 1 Al and 1 Cu; C to 1 Cu; O to 1 Al (×2)"}}, "at_the_top": {"bonds_to_the_slab_Å": {"C14–Cu(s)": [2.07], "O15–Al(s)": [1.8], "O23–Al(s)": [1.76]}, "own_bonds_Å": {"Al1–C2": 1.95, "Al1–C6": 1.95, "C10–C14": 1.52, "Al1–O15": 1.81, "C14–O15": 1.54, "C14–C16": 1.48, "C16–C18": 1.37, "C18–C19": 1.5, "C18–O23": 1.33}, "bader_charge_e": -1.35, "bader_charges_e": {"Al1": 2.28, "C2": -0.74, "C6": -0.76, "C10": 0.03, "C14": 0.14, "O15": -1.46, "C16": -0.09, "C18": 0.58, "C19": 0.02, "O23": -1.4}, "work_function_eV": {"clean": 4.58, "with_it": 4.16}, "d_band_centre_of_the_bonded_atoms_when_clean_eV": -3.3, "largest_move_of_a_slab_atom_Å": 0.62, "wavenumbers_cm-1": "66i 41 51 57 76 89 101 102 109 128 135 158 168 178 212 223 254 288 312 338 424 478 500 550 570 580 595 609 638 667 704 709 729 774 899 953 1008 1012 1016 1053 1152 1179 1187 1203 1338 1350 1353 1389 1394 1399 1402 1414 1418 1427 1432 1568 2891 2907 2917 2927 2963 2968 2984 2994 2998 3016 3021 3033 3044", "structure_Å": "Al1 0.00 0.00 3.02; C2 1.39 0.39 4.33; H3 1.40 -0.37 5.13; H4 1.22 1.36 4.82; H5 2.39 0.40 3.88; C6 -1.84 0.61 3.14; H7 -2.51 0.16 2.39; H8 -2.25 0.38 4.14; H9 -1.89 1.70 3.02; C10 2.08 -2.80 2.49; H11 2.91 -2.30 1.97; H12 2.06 -2.42 3.53; H13 2.31 -3.88 2.53; C14 0.75 -2.58 1.80; O15 0.59 -1.05 1.67; C16 -0.37 -3.12 2.61; H17 -0.06 -3.77 3.44; C18 -1.71 -2.98 2.43; C19 -2.72 -3.63 3.34; H20 -3.35 -4.32 2.75; H21 -2.24 -4.20 4.15; H22 -3.39 -2.87 3.77; O23 -2.23 -2.25 1.44; Cu(s) 0.78 -3.28 -0.15; Al(s) 0.70 -0.66 -0.08; Al(s) -3.33 -2.20 0.07"}}, "notes": ["Whatever has over nine atoms other than H is in a wider cell than the rest. Each energy is taken against its own cell's clean slab.", "In RPBE the reactant lies above the free molecule at this structure, so that method's rates here mean little.", "No barrier was sought between the gas and its adsorbed state."], "run_times": ["a search for a fragment's poses with the learned potential PET-MAD (119 atoms): 1,001 s on 16 vCPUs (AMD EPYC).", "a search for a step's saddles with the learned potential PET-MAD, 4 runs (119 atoms): 2,711 to 3,083 s each on 16 vCPUs (Intel Xeon).", "rev-vdW-DF2 search for a saddle and its ends in our DFT code, with the learned potential PET-MAD choosing the steps, 5 runs (119 atoms): 832 to 4,057 s each on 16 vCPUs (AMD EPYC, Intel Xeon).", "rev-vdW-DF2 relaxation of a slab in our DFT code (96 atoms): 142 s on 16 vCPUs (Intel Xeon).", "rev-vdW-DF2 single point on a slab in our DFT code, with a search for lower electronic states, 3 runs (96 to 119 atoms): 40 to 398 s each on 16 vCPUs (Intel Xeon).", "r²SCAN+rVV10 single point on a slab in our DFT code, with a search for lower electronic states, 2 runs (96 to 119 atoms): 119 to 136 s each on 16 vCPUs (AMD EPYC, Intel Xeon).", "optB88-vdW single point on a slab in our DFT code, with a search for lower electronic states, 2 runs (96 to 119 atoms): 31 to 40 s each on 16 vCPUs (AMD EPYC).", "RPBE single point on a slab in our DFT code, with a search for lower electronic states, 2 runs (96 to 119 atoms): 27 to 85 s each on 16 vCPUs (AMD EPYC, Intel Xeon).", "searches for saddles and their ends with a learned potential, and not DFT (119 atoms): 24 s on one shared H100.", "rev-vdW-DF2 force constants of an adsorbate by finite differences in our DFT code, 4 runs (119 atoms): 788 to 1,722 s each on 16 vCPUs (AMD EPYC, Intel Xeon)."]}